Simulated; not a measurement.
{"formula": "Pt6AgB3", "space_group": "Cm", "property": "electric field gradients and quadrupole couplings", "method": {"name": "r²SCAN", "program": "dft", "known_error": "These runs use's own PAW data, which differ from the ground state's."}, "notes": ["The gradients are for atoms at rest. Vzz is the tensor's principal value of largest size. A coupling is the size of eQVzz/h, for the isotope's tabulated quadrupole moment Q (Stone, IAEA, INDC(NDS)-0833, 2021). A site's number counts its element's sites in the structure's order.", "Spin–orbit coupling is left out, which can move the gradients at and beside Pt. In our tests it moved some heavy elements' by next to nothing, and Bi's in Bi₂Se₃ by over half."], "caution": "Some of these results are doubtful; see the notes after them.", "structure": {"cell": {"a": 5.62, "b": 9.545, "c": 5.483, "beta": 109.47}, "sites": [["Pt", "2a", 0, 0, 0], ["Pt", "2a", 0.0642, 0, 0.5315], ["Pt", "4b", 0.0009, 0.319, 0.544], ["Pt", "4b", 0.2635, 0.2475, 0.0213], ["Ag", "2a", 0.5393, 0, 0.106], ["B", "2a", 0.7227, 0, 0.6152], ["B", "4b", 0.1009, 0.1715, 0.2976]], "relaxed_in": "r²SCAN", "starting_structure": "a calculated one from the Alexandria database"}, "values": {"sites": {"Pt1": {"Vzz_1e21_V_per_m2": 16.8, "asymmetry": 0.02, "Vzz_axis": "at 29° to its shortest bond (to B)"}, "Pt2": {"Vzz_1e21_V_per_m2": -17.7, "asymmetry": 0.3, "Vzz_axis": "at 47° to its shortest bond (to B)"}, "Pt3": {"Vzz_1e21_V_per_m2": -16.2, "asymmetry": 0.58}, "Pt4": {"Vzz_1e21_V_per_m2": 10.2, "asymmetry": 0.3, "Vzz_axis": "at 53° to its shortest bond (to B)"}, "Ag": {"Vzz_1e21_V_per_m2": 6.29, "asymmetry": 0.32}, "B1": {"Vzz_1e21_V_per_m2": 0.96, "asymmetry": 0.31, "isotope": "11B", "quadrupole_coupling_size_MHz": 0.94, "highest_NQR_line_MHz": 0.477}, "B2": {"Vzz_1e21_V_per_m2": -0.27, "asymmetry": 0.72, "isotope": "11B", "quadrupole_coupling_size_MHz": 0.267, "highest_NQR_line_MHz": 0.145}}}, "ground_state": {"method": "r²SCAN", "program": "dft", "energy_above_hull_meV_per_atom": 56, "magnetic_order": "none"}, "notes_on_the_results": {"notes": ["By Löwdin's projections in the DFT code, Pt1's d orbitals hold 8.87 electrons, and dxy + dx²−y² − (dxz + dyz)/2 − dz² is −0.02, with z along the axis of Vzz; Pt2's d orbitals hold 8.83 electrons, and dxy + dx²−y² − (dxz + dyz)/2 − dz² is +0.16, with z along the axis of Vzz; Pt3's d orbitals hold 8.83 electrons, and dxy + dx²−y² − (dxz + dyz)/2 − dz² is +0.03, with z along the axis of Vzz. These counts move charge from anions to cations, so they compare only between sites with like neighbours, and to about 0.03 electron. A positive imbalance makes Vzz more positive, but uneven p orbitals, which aren't counted, often outweigh it.", "The gradient at Pt1, Pt2, Pt3 and Pt4 is what is left of large parts that cancel.", "At Ag, B1 and B2, a coarser mesh of k-points may change the gradient by up to a quarter, or by 0.04 × 10²¹ V/m² where it is small.", "We haven't compared a gradient at Pt1, Pt2, Pt3 and Pt4 with measurement, so the known error doesn't cover it.", "The remaining notes are on the crystal's structure and ground state.", "The crystal's relaxation began in space group P1 with 10 atoms in the primitive cell, and ended within 0.03 Å of the higher symmetry of space group Cm."]}, "run_times": {"this_property": ["r²SCAN single point with electric field gradients (10 atoms, 3,120 k-points): 96 s on 16 vCPUs (Intel Xeon).", "r²SCAN single point with electric field gradients on a coarser k-mesh as a check (10 atoms, 1,560 k-points): 78 s on 16 vCPUs (Intel Xeon).", "r²SCAN single point (10 atoms, 9×9×9 k-mesh): 41 s on 16 vCPUs (AMD EPYC).", "Together these used 57 vCPU-minutes."]}}